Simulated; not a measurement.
{"formula": "YVMnSi2", "space_group": "I-4m2", "property": "orbital make-up of the electronic states", "method": {"name": "r²SCAN, with Löwdin's projections of the states", "program": "our DFT code", "known_error": "In our tests on 61 crystals, our DFT code and VASP agreed within 0.05 eV on a centre and 1 point on a share nine times in ten, but another choice of orbitals often changes a share by 10 to 60% of itself, and typically moves a centre by 0.1 eV, or by 0.3 for an early metal's d and 0.7 for a metal's p."}, "notes": ["Our DFT code projects the states on free atoms' orbitals, made orthogonal by Löwdin's method, and our own script averages over energy, so counts and shares are approximate.", "A shell's centre is the mean energy of the middle 80% of its filled states, over all its element's atoms, and its marks are the means around their 10% and 90% points. Its count includes its share of the bonds, so a formally empty shell has one too.", "Energies are from the Fermi level, and states are counted down to −12 eV, or −17 for Y 4d, V 3d and Si 3p. A shell may have gaps between its marks, so its centre is a mean and needn't be a level. Weight in a distant band can pull a mark far out, and the centre too.", "Densities of states are of both spins, and are converged to about 5%, except beside narrow peaks and in dips. Those at the Fermi level are averaged over about 0.1 eV, so beside a steep edge they take in its tail.", "The rest of the states lies in shells that aren't named, such as most elements' outer s, or in no orbital, as between the atoms. Most metals' empty p shells aren't projected on, so their neighbours' counts and shares take in part of that weight.", "The d shell of Y is wide enough to take in part of the neighbours' states, so its weight in the filled states and at the Fermi level can be too high.", "The remaining notes are on the crystal's structure and ground state.", "r²SCAN can give a metal moments that are too large, or that the real one lacks, and can choose the wrong order."], "structure": {"cell": {"a": 3.959, "c": 10.742}, "sites": [["Y", "2a", 0, 0, 0], ["V", "2c", 0, 0.5, 0.25], ["Mn", "2d", 0, 0.5, 0.75], ["Si", "4e", 0, 0, 0.3886]], "relaxed_in": "r²SCAN", "starting_structure": "a calculated one from the Alexandria database"}, "values": {"filled_shells": {"Y 4d": {"electrons_per_atom": 2.2, "centre_eV": -2.67, "lower_mark_eV": -7.7, "upper_mark_eV": -0.5}, "V 3d": {"electrons_per_atom": 3.9, "centre_eV": -1.76, "lower_mark_eV": -4.1, "upper_mark_eV": -0.4}, "Mn 3d": {"electrons_per_atom": 5.7, "centre_eV": -2.69, "lower_mark_eV": -4.1, "upper_mark_eV": -1.0}, "Si 3p": {"electrons_per_atom": 3.2, "centre_eV": -3.23, "lower_mark_eV": -5.9, "upper_mark_eV": -1.2}}, "states_at_the_fermi_level_per_eV_per_atom": 0.5, "mean_states_per_eV_per_atom_in_ranges_from_the_fermi_level": {"−1.5 to 0 eV": 0.61, "−0.3 to 0 eV": 0.48, "0 to 0.3 eV": 0.49, "0 to 1.5 eV": 0.71}, "shares_at_the_fermi_level_percent": {"V 3d": 52, "Mn 3d": 16, "Y 4d": 13, "Si 3p": 11, "the rest": 8}, "states_at_the_fermi_level_per_eV_per_atom_of_its_element": {"Y 4d": 0.32, "V 3d": 1.3, "Mn 3d": 0.4, "Si 3p": 0.14}}, "ground_state": {"method": "r²SCAN", "program": "our DFT code", "energy_above_hull_meV_per_atom": 18, "magnetic_order": "ferrimagnetic"}, "notes_on_the_results": {"notes": ["Within 1.5 eV of the Fermi level the density of states, per eV and atom and averaged over about 0.1 eV, is highest (1.15) at +1.35 eV. Within 1.5 eV of the Fermi level it is lowest (0.43) at −0.35 eV."]}, "run_times": {"this_property": ["Our DFT code, r²SCAN single point with density of states (5 atoms, 10×10×10 k-mesh, 18×18×18 k-mesh for the density of states, spin-polarised): 41 s on 16 vCPUs (AMD EPYC)."]}}